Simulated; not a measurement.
{"formula": "Er2SiO5", "space_group": "P2_1/c", "property": "elastic stiffness", "method": {"name": "r²SCAN, from the stresses under strains of about 1% with the atoms relaxed, at 0 K", "program": "our DFT code", "known_error": "In our tests of r²SCAN on semiconductors and insulators without moments, the bulk modulus was typically 6% from the measured one (167 crystals), and the shear modulus 4%, mostly too high (57)."}, "notes": ["The constants are the independent ones, in Voigt's notation, with x along a and y in the plane of a and b.", "The first three moduli are a polycrystal's, as Hill's means of Reuss's and Voigt's bounds, and they give the sound speeds and the Debye temperature. The hydrostatic bulk modulus is a single crystal's, in the limit of zero pressure. The minimum conductivity is Cahill's estimate of what vibrations alone would carry in the same solid fully disordered, at high temperature, and isn't the crystal's.", "An elastically stable crystal can still have unstable vibrations.", "With 4f held in the core, any softening from those electrons' order or their response to a strain is left out. In our tests on 19 such crystals of trivalent lanthanides, eight of them elements, the bulk modulus was typically 4% from the measured one.", "The remaining notes are on the crystal's structure and ground state.", "A real form can lie above another if it is made at high pressure or temperature. DFT can also misrank two forms, as r²SCAN puts rutile above anatase, and hcp Co above bcc.", "Er is calculated as trivalent, with its 4f electrons held in the core, so their moment and levels are left out. Its PAW file is pslibrary's, regenerated with an added f projector that was set by agreement with VASP.", "The gap in r²SCAN is usually too narrow, but the 4f levels that are left out, above all Pr's and Tb's, can really lie inside a wide gap, and make the real one narrower still."], "values": {"bulk_modulus_GPa": 147, "shear_modulus_GPa": 60.3, "young_modulus_GPa": 159, "poisson_ratio": 0.32, "elastically_stable": true, "elastic_constants_GPa": {"C11": 245, "C12": 126, "C13": 63.4, "C22": 276, "C23": 122, "C33": 244, "C44": 67.6, "C55": 45.3, "C66": 64.8, "C15": -20.5, "C25": 3.1, "C35": -26.4, "C46": -24.7}, "density_g_per_cm3": 7.57, "hydrostatic_bulk_modulus_GPa": 140, "bulk_modulus_bounds_GPa": [140, 154], "shear_modulus_bounds_GPa": [54.9, 65.7], "universal_anisotropy_index": 1.1, "bulk_over_shear_modulus": 2.44, "young_moduli_along_x_y_z_GPa": [177, 164, 172], "linear_compressibilities_along_x_y_z_per_TPa": [3.15, 0.69, 3.3], "longitudinal_sound_speed_km_per_s": 5.48, "transverse_sound_speed_km_per_s": 2.82, "mean_sound_speed_km_per_s": 3.16, "debye_temperature_K": 409, "minimum_lattice_thermal_conductivity_W_per_m_K": 1.2}, "measured": ["Measured on Er2SiO5 (C2/c): density 6.8 g/cm³."], "structure": {"cell": {"a": 8.989, "b": 6.757, "c": 6.625, "beta": 105.17}, "sites": [["Er", "4e", 0.0292, 0.1242, 0.2318], ["Er", "4e", 0.371, 0.1389, 0.0495], ["Si", "4e", 0.2992, 0.5905, 0.0224], ["O", "4e", 0.1131, 0.1187, 0.9365], ["O", "4e", 0.114, 0.6371, 0.9894], ["O", "4e", 0.2905, 0.0704, 0.3314], ["O", "4e", 0.3734, 0.0536, 0.7189], ["O", "4e", 0.3953, 0.7124, 0.5151]], "relaxed_in": "r²SCAN", "starting_structure": "a measured one from the Crystallography Open Database"}, "ground_state": {"method": "r²SCAN", "program": "our DFT code", "energy_above_hull_meV_per_atom": 14, "magnetic_order_without_4f_moments": "none"}, "notes_on_the_results": {"notes": ["The remaining notes are on the crystal's structure and ground state.", "The crystal lies 14 meV per atom above another structure of this formula, one from the Materials Project in space group C2/c."]}, "run_times": {"this_property": ["Our DFT code, r²SCAN relaxation in a fixed cell for the elastic constants, 9 runs (32 atoms, 54 k-points): from 20 s (3 steps) to 50 s (6 steps) on 16 vCPUs, summing to 4.6 min."]}}